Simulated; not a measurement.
{"formula": "Ti8V2Co", "space_group": "C2/m", "property": "Bader charges", "method": {"name": "r²SCAN, with Bader's analysis of the density", "program": "our DFT code", "known_error": "In our tests on over 100 crystals, our DFT code's and VASP's mean charges of an element differed by 0.01 e in the median, and by about 0.3 e at most, in perchlorates, where our DFT code's match a calculation with all the electrons."}, "notes": ["Sites are numbered by element in the order of the structure's list, and are given only where an element's atoms differ by 0.05 e or more.", "A Bader charge is not an oxidation state: in a salt it's usually smaller, and in an alloy it also counts how the atoms share the space.", "Our own script averages the atoms' charges, and gives any maximum of the density on a bond between two like atoms of a non-metal or metalloid to those atoms.", "Electrons between the atoms, as in an electride, count as an atom's unless the density has a maximum there.", "The remaining notes are on the crystal's structure and ground state.", "r²SCAN puts the magnetic metals Cr, Fe and Co too low in energy beside many of their compounds, so one that has been made can seem unstable, most of all where that element is among its competing phases.", "r²SCAN can give a metal moments that are too large, or that the real one lacks, and can choose the wrong order."], "structure": {"cell": {"a": 14.872, "b": 4.46, "c": 5.291, "beta": 90.96}, "sites": [["Ti", "4i", 0.0837, 0, 0.4142], ["Ti", "4i", 0.1705, 0, 0.9021], ["Ti", "4i", 0.3526, 0, 0.7906], ["Ti", "4i", 0.4549, 0, 0.2663], ["V", "4i", 0.2694, 0, 0.3498], ["Co", "2a", 0, 0, 0]], "relaxed_in": "r²SCAN", "starting_structure": "a calculated one from the Alexandria database"}, "values": {"mean_charges_e": {"Ti": 0.49, "V": -0.8, "Co": -2.31}, "charges_of_unlike_sites_e": {"Ti1": 0.32, "Ti2": 0.65, "Ti3": 0.3, "Ti4": 0.68}, "mean_basin_volumes_Å3": {"Ti": 14.2, "V": 19.3, "Co": 23.1}}, "ground_state": {"method": "r²SCAN", "program": "our DFT code", "energy_above_hull_meV_per_atom": 41, "magnetic_order": "antiferromagnetic"}, "run_times": {"this_property": ["Our DFT code, r²SCAN single point with Bader charges (22 atoms, 288 k-points, spin-polarised): 2.1 min on 16 vCPUs (AMD EPYC)."]}}